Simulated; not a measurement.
{"formula": "Re2N", "space_group": "P6_3/mmc", "property": "band gap", "method": {"name": "HSE06, without phonons or spin–orbit coupling, but for the values that name the coupling", "program": "dft", "known_error": "In our tests HSE06 closed several narrow gaps, of up to 0.3 eV, and an optical one of 0.75 eV. A zero can also be false where the real crystal has a lower symmetry."}, "notes": ["The calculation keeps the crystal's symmetry, so it could miss a gap that needs orbitals or charges to order, or atoms to pair."], "structure": {"cell": {"a": 2.839, "c": 9.808}, "sites": [["Re", "4f", "1/3", "2/3", 0.6054], ["N", "2c", "1/3", "2/3", 0.25]], "relaxed_in": "r²SCAN", "starting_structure": "a calculated one from the Materials Project"}, "values": {"band_gap_eV": 0.0, "band_gap_with_spin_orbit_eV": 0.0}, "ground_state": {"method": "r²SCAN", "program": "dft", "energy_above_hull_meV_per_atom": 41, "band_gap_eV": 0.0, "band_gap_with_spin_orbit_eV": 0.0, "magnetic_order": "none"}, "notes_on_the_results": {"notes": ["When HSE06 is made self-consistent with spin–orbit coupling, there is still no gap."]}, "run_times": {"this_property": ["HSE06 single point with band energies (6 atoms, 300 k-points, bands at 4 k-points): 25 s on 16 vCPUs (AMD EPYC).", "HSE06 single point (6 atoms, 300 k-points): 7 s on 16 vCPUs (AMD EPYC).", "r²SCAN+SOC single point with band energies (6 atoms, 576 k-points, with a search for the band edges over many further k-points): 7 s on 16 vCPUs (AMD EPYC).", "HSE06+SOC single point with band energies (6 atoms, 300 k-points, bands at 3 k-points): 2.7 min on 16 vCPUs (AMD EPYC).", "Together these used 53 vCPU-minutes."]}}